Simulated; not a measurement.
{"formula": "V5W4Pd", "space_group": "P4/mmm", "property": "electric field gradients and quadrupole couplings", "method": {"name": "r²SCAN", "program": "our DFT code", "known_error": "In our tests on 74 crystals, none a known magnet or with a U, 83 quadrupole couplings lay typically 10% from the measured ones, but small ones can be far off, and in four salts with nearly degenerate d orbitals Fe's Mössbauer splittings were mostly 1.6 to 3 times too large."}, "notes": ["The gradients are for atoms at rest. Vzz is the tensor's principal value of largest size. A coupling is the size of eQVzz/h, for the isotope's tabulated quadrupole moment Q (Stone, IAEA, INDC(NDS)-0833, 2021). A site's number counts its element's sites in the structure's order.", "Spin–orbit coupling is left out, which can move the gradients at and beside W. In our tests it moved some heavy elements' by next to nothing, and Bi's in Bi₂Se₃ by over half.", "The gradient at Pd is what is left of large parts that cancel. In our repeats of gradients over 0.3 × 10²¹ V/m² that passed our other checks, our DFT code's and VASP's sizes differed by over a quarter at 3 of 36 sites of Pd and 12 of 55 of Pt.", "We haven't compared a gradient at W1 and W2 with measurement, so the known error doesn't cover it.", "The gradients are those of the magnetic state, whose order, uneven filling of the orbitals or slight distortion can give a site a gradient or an asymmetry that the structure's symmetry forbids. Where it makes a site's atoms differ, the largest is given. An NQR line leaves out the hyperfine field of that order, which would split it.", "The remaining notes are on the crystal's structure and ground state.", "r²SCAN can give a metal moments that are too large, or that the real one lacks, and can choose the wrong order."], "caution": "Some of these results are doubtful; see the notes after them.", "structure": {"cell": {"a": 3.074, "c": 15.307}, "sites": [["V", "1a", 0, 0, 0], ["V", "2g", 0, 0, 0.2006], ["V", "2g", 0, 0, 0.3955], ["W", "2h", 0.5, 0.5, 0.0997], ["W", "2h", 0.5, 0.5, 0.3007], ["Pd", "1d", 0.5, 0.5, 0.5]], "relaxed_in": "r²SCAN", "starting_structure": "a calculated one from the Alexandria database"}, "values": {"sites": {"V1": {"Vzz_1e21_V_per_m2": 0.09, "asymmetry": 0.0, "Vzz_axis": "along c", "isotope": "51V", "quadrupole_coupling_size_MHz": 0.113, "highest_NQR_line_MHz": 0.024}, "V2": {"Vzz_1e21_V_per_m2": -0.42, "asymmetry": 0.0, "Vzz_axis": "along c", "isotope": "51V", "quadrupole_coupling_size_MHz": 0.532, "highest_NQR_line_MHz": 0.114}, "V3": {"Vzz_1e21_V_per_m2": 1.78, "asymmetry": 0.0, "Vzz_axis": "along c", "isotope": "51V", "quadrupole_coupling_size_MHz": 2.24, "highest_NQR_line_MHz": 0.479}, "W1": {"Vzz_1e21_V_per_m2": -0.97, "asymmetry": 0.0}, "W2": {"Vzz_1e21_V_per_m2": 9.56, "asymmetry": 0.0}, "Pd": {"Vzz_1e21_V_per_m2": -4.61, "asymmetry": 0.0, "isotope": "105Pd", "quadrupole_coupling_size_MHz": 73.6, "highest_NQR_line_MHz": 22.1}}}, "ground_state": {"method": "r²SCAN", "program": "our DFT code", "energy_above_hull_meV_per_atom": 44, "magnetic_order": "ferromagnetic", "kind_of_order_is_decided_in_this_method": false}, "notes_on_the_results": {"notes": ["At V1, a coarser mesh of k-points changes the gradient by 14%.", "By Löwdin's projections, V1's d orbitals hold 3.98 electrons, and dxy + dx²−y² − (dxz + dyz)/2 − dz² is 0.00, with z along the axis of Vzz; V2's d orbitals hold 3.96 electrons, and dxy + dx²−y² − (dxz + dyz)/2 − dz² is 0.00, with z along the axis of Vzz; V3's d orbitals hold 3.88 electrons, and dxy + dx²−y² − (dxz + dyz)/2 − dz² is +0.07, with z along the axis of Vzz. These counts move charge from anions to cations, so they compare only between sites with like neighbours, and to about 0.03 electron. A positive imbalance makes Vzz more positive, but uneven p orbitals, which aren't counted, often outweigh it.", "At W1, W2 and Pd, a coarser mesh of k-points may change the gradient by up to a quarter, or by 0.04 × 10²¹ V/m² where it is small.", "The remaining notes are on the crystal's structure and ground state.", "The magnetic order is undecided, since the lowest states are too close to rank with confidence."]}, "run_times": {"this_property": ["Our DFT code, r²SCAN single point with electric field gradients, 2 runs (10 atoms, spin-polarised): 34 s (1,350 k-points) and 59 s (2,888 k-points) on 16 vCPUs (AMD EPYC).", "Our DFT code, r²SCAN single point (10 atoms, 676 k-points, spin-polarised): 28 s on 16 vCPUs (AMD EPYC).", "Together these used 32 vCPU-minutes."]}}